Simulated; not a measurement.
{"formula": "RuC4O4", "space_group": "Ibam", "property": "Seebeck coefficient against doping and temperature", "of": {"carriers": "holes"}, "method": {"name": "Boltzmann equation at a constant relaxation time, on HSE06's bands with spin–orbit coupling, as our own script fitted them to its levels and r²SCAN's", "program": "The DFT code and BoltzTraP2 26.3.1", "known_error": "In our only tests with gaps over 1 eV in r²SCAN, on three oxides and TiCoSb, whose gaps reach 2.2 eV, it fell short of all 14 measured coefficients, typically by a third."}, "notes": ["BoltzTraP2 interpolated the bands from 334 k-points that symmetry leaves distinct, and misses further points near the edges by about 1 meV.", "Each mass is that of one parabolic band with as many holes and the same conductivity or Seebeck coefficient.", "While one sign of carrier conducts, the coefficient depends on how the relaxation time changes with energy, and not on its length. The second set of values has scattering in proportion to the density of states, which in doped crystals missed measurements by more, nearly always falling short, and sometimes had the wrong sign.", "The highest power factor is sought among the dopings of 10¹⁷ to 10²¹ per cm³ that give the coefficient the carriers' own sign, and leave the Fermi level within 0.5 eV of the gap.", "Doping only moves the Fermi level in the static crystal's bands, which is crude at 10²¹ per cm³. Phonon drag and polarons are left out, and whether the crystal can be so doped or so heated isn't calculated.", "The remaining notes are on the crystal's structure and ground state.", "The gap in r²SCAN+rVV10 is typically 20 to 30% too narrow, by our tests."], "caution": "Some of these results are doubtful; see the notes after them.", "structure": {"cell": {"a": 6.768, "b": 13.975, "c": 5.726}, "sites": [["Ru", "4c", 0, 0, 0], ["C", "8j", 0.1211, 0.1257, 0], ["C", "8j", 0.2578, 0.9403, 0], ["O", "8j", 0.0904, 0.4045, 0], ["O", "8j", 0.1923, 0.1998, 0]], "relaxed_in": "r²SCAN+rVV10", "starting_structure": "a calculated one from the Materials Project"}, "values": {"net_doping_per_cm3": [1e+18, 1e+19, 1e+20, 1e+21], "seebeck_coefficient_microvolt_per_K": {"300 K": [674, 476, 278, 87], "600 K": [729, 531, 332, 133], "900 K": [757, 558, 360, 158]}, "seebeck_coefficient_with_scattering_by_density_of_states_microvolt_per_K": {"300 K": [663, 466, 273, 102], "600 K": [755, 557, 360, 173], "900 K": [801, 603, 405, 208]}, "seebeck_coefficient_by_axis_microvolt_per_K": {"a": {"300 K": [638, 440, 241, 33], "600 K": [669, 470, 270, 48], "900 K": [680, 481, 280, 57]}, "b": {"300 K": [651, 453, 254, 42], "600 K": [678, 479, 279, 56], "900 K": [687, 488, 288, 64]}, "c": {"300 K": [682, 483, 286, 95], "600 K": [738, 540, 341, 141], "900 K": [765, 566, 368, 165]}}, "conductivity_over_relaxation_time_1e18_per_ohm_m_s": {"300 K": [0.012, 0.12, 1.2, 12], "600 K": [0.012, 0.12, 1.2, 11], "900 K": [0.012, 0.12, 1.2, 12]}, "conductivity_over_relaxation_time_by_axis_1e18_per_ohm_m_s": {"a": {"300 K": [0.0035, 0.035, 0.34, 2.1], "600 K": [0.0023, 0.023, 0.22, 1.5], "900 K": [0.0017, 0.017, 0.16, 1.1]}, "b": {"300 K": [0.0035, 0.035, 0.34, 2.5], "600 K": [0.0025, 0.025, 0.24, 1.7], "900 K": [0.0019, 0.019, 0.18, 1.3]}, "c": {"300 K": [0.03, 0.3, 3.0, 30], "600 K": [0.03, 0.3, 3.0, 31], "900 K": [0.031, 0.31, 3.1, 32]}}, "fermi_level_below_the_valence_band_top_eV": {"300 K": [-0.14, -0.08, -0.02, 0.08], "600 K": [-0.33, -0.21, -0.09, 0.07], "900 K": [-0.53, -0.35, -0.17, 0.05]}, "conductivity_mass_in_electron_masses": {"300 K": [2.3, 2.3, 2.3, 2.4], "600 K": [2.4, 2.4, 2.4, 2.5], "900 K": [2.4, 2.4, 2.4, 2.5]}, "seebeck_mass_in_electron_masses": {"300 K": [4.1, 4.1, 4.0, 3.1], "600 K": [3.1, 3.1, 3.1, 2.6], "900 K": [2.6, 2.6, 2.5, 2.2]}, "highest_power_factor_over_relaxation_time_1e10_W_per_m_K2_s": {"300 K": 12, "600 K": 22, "900 K": 29}, "doping_at_that_power_factor_per_cm3": {"300 K": 4e+20, "600 K": 6e+20, "900 K": 8e+20}, "seebeck_coefficient_at_that_power_factor_microvolt_per_K": {"300 K": 171, "600 K": 176, "900 K": 178}, "gap_of_these_bands_eV": 3.03}, "ground_state": {"method": "r²SCAN+rVV10", "program": "dft", "energy_above_hull_meV_per_atom": 230, "magnetic_order": "none"}, "notes_on_the_results": {"notes": ["The bands are r²SCAN's, corrected by a fit to HSE06's own levels at 48 k-points. Near the edges the fit misses a point that is left out of it by about 12 meV, on average.", "The bands have a gap of 3.03 eV, against a gap of 2.45 eV in r²SCAN with spin–orbit coupling.", "Within 0.3 eV of their top, the valence bands have maxima at a point near k = (0.36, 0, 0) (2 valleys). Here k is in the reciprocal axes of the conventional cell. Valleys with a barrier of under 15 meV between them count as one.", "The values without an axis are for grains of all orientations side by side. It can conduct under 5% as well along a and along b as it does at best, so the coefficient there is of little use."]}, "run_times": {"this_property": ["r²SCAN single point, 2 runs (18 atoms): 6 s (32 k-points) and 21 s (147 k-points) on 4 vCPUs.", "r²SCAN single point with band energies (18 atoms, 32 k-points, bands at 62 k-points): 7 s on 16 vCPUs (AMD EPYC).", "r²SCAN single point with band energies (18 atoms, 32 k-points, bands at 15 k-points): 20 s on 4 vCPUs (Intel Xeon).", "r²SCAN+SOC single point with band energies, 7 runs (18 atoms, 32 k-points): from 8 s (bands at 6 k-points) to 41 s (bands at 94 k-points) on 16 vCPUs (AMD EPYC), summing to 2.7 min.", "Gaussian-process model of a hybrid's correction to the bands, 4 runs: 2 to 3 s each on 4 vCPUs (Intel Xeon), summing to 9 s.", "HSE06+SOC single point with band energies, 3 runs (18 atoms, 16 k-points, light settings): from 52 s (bands at 12 k-points) to 87 s (bands at 18 k-points) on 16 vCPUs (AMD EPYC), summing to 3.7 min.", "BoltzTraP2, band interpolation and Boltzmann transport (18 atoms, 10 bands, 334 irreducible k-points): 5 s on 4 vCPUs (Intel Xeon).", "BoltzTraP2, band interpolation and search for valleys (18 atoms, 10 bands, 334 irreducible k-points): 2 s on 4 vCPUs (Intel Xeon).", "Together these used 1.8 vCPU-hours."]}}